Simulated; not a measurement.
{"formula": "NaSr2ReN4", "space_group": "P2_1/m", "property": "band gap", "method": {"name": "HSE06, without phonons or spin–orbit coupling, but for the values that name the coupling", "program": "dft", "known_error": "In our tests on 150 semiconductors to which it gave 1 to 4 eV, HSE06 missed the measured gap by 0.3 eV on average, and was up to about 1 eV too narrow in ionic ones."}, "notes": ["The change that spin–orbit coupling makes to the gap is from HSE06 made self-consistent with it."], "values": {"band_gap_eV": 3.18, "gap_type": "direct", "valence_top_at": "Γ", "conduction_bottom_at": "Γ", "least_direct_gap_eV": 3.18, "band_gap_with_spin_orbit_eV": 3.19, "least_direct_gap_with_spin_orbit_eV": 3.19}, "structure": {"cell": {"a": 6.165, "b": 5.992, "c": 7.216, "beta": 103.4}, "sites": [["Na", "2e", 0.2371, 0.25, 0.3096], ["Sr", "2e", 0.7609, 0.25, 0.458], ["Sr", "2e", 0.7721, 0.25, 0.9634], ["Re", "2e", 0.2365, 0.25, 0.7939], ["N", "2e", 0.3827, 0.25, 0.04], ["N", "2e", 0.4392, 0.25, 0.6439], ["N", "4f", 0.0501, 0.0106, 0.7444]], "relaxed_in": "r²SCAN", "starting_structure": "a calculated one from the Open Quantum Materials Database"}, "ground_state": {"method": "r²SCAN", "program": "dft", "energy_above_hull_meV_per_atom": 0, "band_gap_eV": 2.52, "band_gap_with_spin_orbit_eV": 2.53, "magnetic_order": "none"}, "run_times": {"this_property": ["HSE06 single point with band energies (16 atoms, 36 k-points, bands at 7 k-points): 21 s on 16 vCPUs (Intel Xeon).", "HSE06 single point (16 atoms, 18 k-points): 10 s on 16 vCPUs (Intel Xeon).", "HSE06+SOC single point (16 atoms, 18 k-points): 1.8 min on 16 vCPUs (Intel Xeon).", "Together these used 37 vCPU-minutes."]}}